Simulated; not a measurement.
{"formula": "Rb3Ta2AsS11", "space_group": "Cc", "property": "relaxed structure and ground state", "method": {"name": "PBEsol", "program": "dft", "in_general": "The crystal is relaxed with density functional theory in a plane-wave PAW code, using PBEsol, a GGA functional, with spin. DFT starts from a learned potential's guess (PET-MAD or PET-OMat) where that lies near the starting structure, and from the starting structure too where the guess goes far. A few collinear magnetic orders are tried wherever a moment survives, and the relaxation keeps the starting symmetry unless such an order lowers it. All this is at 0 K, for perfectly ordered crystals, without zero-point energy, spin–orbit coupling, a Hubbard U or long-range dispersion forces."}, "structure": {"cell": {"a": 14.402, "b": 12.961, "c": 9.517, "beta": 98.47}, "sites": [["Rb", "4a", 0, 0.0669, 0], ["Rb", "4a", 0.1143, 0.417, 0.7588], ["Rb", "4a", 0.248, 0.0744, 0.664], ["Ta", "4a", 0.1995, 0.2315, 0.2765], ["Ta", "4a", 0.3837, 0.2983, 0.0903], ["As", "4a", 0.4644, 0.1653, 0.8262], ["S", "4a", 0.0316, 0.1638, 0.6787], ["S", "4a", 0.0956, 0.3051, 0.0762], ["S", "4a", 0.1155, 0.3403, 0.4296], ["S", "4a", 0.1334, 0.0838, 0.3297], ["S", "4a", 0.2048, 0.2126, 0.0203], ["S", "4a", 0.2958, 0.4584, 0.0377], ["S", "4a", 0.3022, 0.4055, 0.2452], ["S", "4a", 0.3293, 0.2549, 0.4728], ["S", "4a", 0.3663, 0.1736, 0.2995], ["S", "4a", 0.4009, 0.3225, 0.8377], ["S", "4a", 0.3954, 0.1122, 0.0176]], "relaxed_in": "PBEsol", "starting_structure": "a measured one from the Crystallography Open Database", "before_relaxation": {"space_group": "Cc", "cell": {"a": 14.44, "b": 12.801, "c": 9.569, "beta": 99.29}, "sites": [["Rb", "4a", 0, 0.0663, 0], ["Rb", "4a", 0.1193, 0.4194, 0.7569], ["Rb", "4a", 0.2507, 0.0773, 0.6703], ["Ta", "4a", 0.2014, 0.2295, 0.277], ["Ta", "4a", 0.3872, 0.2915, 0.0916], ["As", "4a", 0.4683, 0.1561, 0.8298], ["S", "4a", 0.0332, 0.1669, 0.6801], ["S", "4a", 0.0978, 0.3037, 0.073], ["S", "4a", 0.1197, 0.3425, 0.4296], ["S", "4a", 0.1335, 0.0831, 0.33], ["S", "4a", 0.2045, 0.2077, 0.0213], ["S", "4a", 0.3, 0.4543, 0.0349], ["S", "4a", 0.306, 0.4042, 0.241], ["S", "4a", 0.3334, 0.2501, 0.4741], ["S", "4a", 0.3675, 0.1667, 0.303], ["S", "4a", 0.4019, 0.3134, 0.838], ["S", "4a", 0.4046, 0.1026, 0.0206]]}}, "values": {"volume_Å3_per_atom": 25.84, "density_g_per_cm3": 3.95, "formation_energy_eV_per_atom": -0.872, "band_gap_eV": 1.76, "least_direct_gap_eV": 1.86, "magnetic_order": "none"}, "measured": ["Measured at 100 K: a = 14.440 Å, b = 12.801 Å, c = 9.569 Å and β = 99.29° (Bera et al., Journal of the American Chemical Society, 2008; COD 4101694). The relaxed volume is 0.7% larger. In the measured cell, the relaxed fractional coordinates put every atom within 0.16 Å of its measured place."], "notes_on_the_results": {"notes": ["Relaxed Rb₃Ta₂AsS₁₁: space group Cc, 34 atoms in the primitive cell, 25.84 Å³ per atom, 3.95 g/cm³", "Neighbours: Rb1 has 11 S at 3.32 to 3.97 Å [1 more S at 4.19 Å]. Rb2 has 11 S at 3.29 to 3.99 Å and 1 As at 3.98 Å [1 more S at 4.26 Å]. Rb3 has 9 S at 3.19 to 3.98 Å and 1 As at 3.47 Å [1 more S at 4.11 Å]. Ta1 has 7 S at 2.23 to 2.74 Å [distorted TaS₇ pentagonal bipyramid]. Ta2 has 7 S at 2.23 to 2.79 Å [distorted TaS₇ pentagonal bipyramid]. As has 3 S (1 at 2.24, 1 at 2.25 and 1 at 2.30 Å) and 2 Rb at 3.47 and 3.98 Å. S1 and S4 have 1 Ta at 2.23 Å and 4 Rb at 3.19 to 3.54 Å. S2 and S6 have 1 S at 2.08 to 2.11 Å, 1 Ta at 2.44 Å (S–S–Ta 65°) and 3 Rb (2 at 3.33 to 3.48 and 1 at 3.94 to 3.99 Å). S3 has 1 As at 2.25 Å, 1 Ta at 2.47 Å (As–S–Ta 104°) and 2 Rb at 3.29 and 3.54 Å. S5 has 1 S at 2.11 Å, 2 Ta at 2.46 and 2.79 Å and 4 Rb at 3.48 to 3.98 Å. S7 and S9 have 1 S at 2.08 to 2.09 Å, 2 Ta at 2.45 to 2.74 Å and 2 Rb at 3.48 to 3.83 Å. S8 has 1 S at 2.09 Å, 1 Ta at 2.46 Å (S–S–Ta 66°) and 2 Rb at 3.28 and 3.36 Å. S10 has 1 As at 2.24 Å, 1 Ta at 2.47 Å (As–S–Ta 92°) and 2 Rb at 3.72 and 3.97 Å. S11 has 1 As at 2.30 Å, 1 Ta at 2.52 Å (As–S–Ta 89°) and 3 Rb (1 at 3.63, 1 at 3.64 and 1 at 3.74 Å). The shortest Ta–Ta distance is 3.51 Å.", "Formation energy: −0.872 eV per atom, from bcc Rb (space group Im-3m), bcc Ta (space group Im-3m), grey As (space group R-3m) and orthorhombic S₈ (space group Fddd).", "Magnetism: no moments survive from a start with parallel spins.", "Band gap (PBEsol): 1.76 eV, indirect, from Γ to a point near k = (0.86, 0, −0.58). The least direct gap is 1.86 eV, at a point near k = (0.76, 0.05, 0.41). Here k is in the reciprocal axes of the conventional cell."]}, "run_times": {"this_calculation": ["The learned potential PET-MAD, first guess at the structure, which DFT may not use (34 atoms): 19 s on 4 vCPUs (AMD EPYC).", "PBEsol single point (34 atoms, 12 k-points, spin-polarised): 33 s on 4 vCPUs (AMD EPYC).", "PBEsol single point (34 atoms, 48 k-points): 14 s on 16 vCPUs (AMD EPYC).", "PBEsol relaxation (34 atoms, 12 k-points, 9 steps): 24 s on 16 vCPUs (AMD EPYC).", "PBEsol single point with band energies, 3 runs (34 atoms, 12 k-points): from 22 s (bands at 35 k-points) to 35 s (bands at 45 k-points) on 16 vCPUs (AMD EPYC), summing to 91 s.", "Together these used 38 vCPU-minutes."]}}